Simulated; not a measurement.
{"formula": "RbTl2NpF8", "space_group": "I-4m2", "property": "orbital make-up of the electronic states", "method": {"name": "r²SCAN+U (U = 1 eV on Np), with Löwdin's projections of the states", "program": "dft", "known_error": "We haven't tested it with a U on an f shell, and without a U another choice of orbitals often changes a share by 10 to 60% of itself, and typically moves a centre by 0.1 eV, or by 0.3 for an early metal's d and 0.7 for a metal's p."}, "notes": ["The DFT code projects the states on free atoms' orbitals, made orthogonal by Löwdin's method, and our own script averages over energy, so counts and shares are approximate.", "A shell's centre is the mean energy of the middle 80% of its filled states, over all its element's atoms, and its marks are the means around their 10% and 90% points. Its count includes its share of the bonds, so a formally empty shell has one too.", "What a shell has below the lowest energy that is counted, as in the 2s bands of N, O and F, is left out, so its count can be short.", "Energies are from the valence-band top, and states are counted down to −12 eV, or −17 for Rb 4p and Tl 6s. A shell may have gaps between its marks, so its centre is a mean and needn't be a level. Weight in a distant band can pull a mark far out, and the centre too.", "The U lowers the filled states of the shell that it acts on and raises the empty ones, so these figures depend on its size.", "In reality the 5f states of Np are much changed by spin–orbit coupling and by correlation, which are left out, so their figures are only a rough guide.", "The shares of the highest filled and the lowest empty state are means over any states that are degenerate with them. Those within 0.3 eV can differ, since a flatter band nearby can outweigh that state.", "The rest of the states lies in shells that aren't named, such as most elements' outer s, or in no orbital, as between the atoms. Most metals' empty p shells aren't projected on, so their neighbours' counts and shares take in part of that weight.", "The d shell of Np is wide enough to take in part of the neighbours' states, so its weight in the filled states can be too high.", "These states are calculated without spin–orbit coupling, which would split Rb 4p and Tl 6p.", "The remaining notes are on the crystal's structure and ground state.", "The ground state's moments on neptunium are the spins alone, without the orbital moments that spin–orbit coupling brings. The real moments on neptunium, and their order, may be quite different, or they may vanish.", "With spin–orbit coupling a gap in r²SCAN+U is usually too narrow, so it needn't be nearer the real one than the gap without.", "r²SCAN+U can choose the wrong magnetic order, or give one to a crystal that really has none."], "caution": "The crystal's structure or ground state is in some doubt; see the notes after the results.", "structure": {"cell": {"a": 6.117, "c": 12.177}, "sites": [["Rb", "2a", 0, 0, 0], ["Tl", "2b", 0, 0, 0.5], ["Tl", "2c", 0, 0.5, 0.25], ["Np", "2d", 0, 0.5, 0.75], ["F", "16j", 0.2065, 0.2928, 0.6455]], "relaxed_in": "r²SCAN+U (U = 1 eV on Np)", "starting_structure": "a calculated one from the Alexandria database"}, "values": {"filled_shells": {"Rb 4p": {"electrons_per_atom": 6.0, "centre_eV": -8.03, "lower_mark_eV": -8.1, "upper_mark_eV": -7.6}, "Tl 6s": {"electrons_per_atom": 1.9, "centre_eV": -1.85, "lower_mark_eV": -4.6, "upper_mark_eV": -0.3}, "Tl 6p": {"electrons_per_atom": 0.4, "centre_eV": -3.29, "lower_mark_eV": -4.6, "upper_mark_eV": -1.9}, "Np 6d": {"electrons_per_atom": 1.3, "centre_eV": -4.14, "lower_mark_eV": -4.6, "upper_mark_eV": -3.6}, "Np 5f": {"electrons_per_atom": 3.3, "centre_eV": -1.75, "lower_mark_eV": -3.7, "upper_mark_eV": -0.3}, "F 2p": {"electrons_per_atom": 5.5, "centre_eV": -2.89, "lower_mark_eV": -4.2, "upper_mark_eV": -1.7}}, "shares_within_0.3_eV_of_the_valence_band_top_percent": {"Tl 6s": 33, "Np 5f": 32, "F 2p": 32, "Tl 6p": 1, "the rest": 2}, "shares_within_0.3_eV_of_the_conduction_band_bottom_percent": {"Np 5f": 87, "F 2p": 10, "Tl 6s": 1, "Tl 6p": 1, "the rest": 1}, "shares_of_the_highest_filled_state_percent": {"Tl 6s": 34, "F 2p": 32, "Np 5f": 32, "the rest": 1}, "shares_of_the_lowest_empty_state_percent": {"Np 5f": 90, "F 2p": 8, "Tl 6p": 1, "the rest": 1}, "other_spins_edge_below_the_valence_band_top_eV": 0.29, "other_spins_edge_above_the_conduction_band_bottom_eV": 1.39, "top_and_bottom_have_opposite_spins": false}, "ground_state": {"method": "r²SCAN+U", "program": "dft", "energy_above_hull_meV_per_atom": 69, "magnetic_order": "ferromagnetic", "kind_of_order_is_decided_in_this_method": false}, "notes_on_the_results": {"notes": ["The highest energy at which Rb 4p holds most of the states is −7.93 eV, and the next band begins 3.00 eV above that.", "The remaining notes are on the crystal's structure and ground state.", "The magnetic order is undecided, since the lowest states are too close to rank with confidence.", "The gap depends on the order: in r²SCAN+U and on the same k-points, another state, with opposed spins and no net moment, has a gap that is 0.17 eV wider.", "An order of the f orbitals strains the crystal by up to 0.2%, which is averaged out in the structure that is given.", "The electrons with a U may settle in several states, and this is the lowest that a search found in this cell."]}, "run_times": {"this_property": ["r²SCAN+U single point with density of states (12 atoms, 5×5×5 k-mesh, 10×10×10 k-mesh for the density of states, spin-polarised): 77 s on 16 vCPUs (Intel Xeon)."]}}